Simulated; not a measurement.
{"property": "capture of carriers at a defect's level", "host": "wurtzite AlN", "formula": "AlN", "space_group": "P6_3mc", "defect": "an interstitial C", "symbol": "C_i", "level": "(+1/0)", "series": ["Capture at the levels of C_i in wurtzite AlN", "Capture at the (+1/0) level of C_i in wurtzite AlN, alone and with a neighbouring defect", "Capture at the (+1/0) level of interstitials in wurtzite AlN", "Capture at the (+1/0) level of interstitial C, in several hosts"], "method": "Every value is calculated by DFT, and not measured, in our plane-wave PAW DFT code. Each is under its method's name: the screened hybrid HSE06; DD-r²SCAN, which is r²SCAN with a share of 1/ε∞ = 0.236 of unscreened exact exchange; the middle-range hybrid HISS; or plain r²SCAN, whose gap is too narrow. The cell has 160 sites, on r²SCAN's lattice, with one mean-value k-point and smooth cutoffs centred on 480 eV (HSE06 and HISS) and 510 eV (DD-r²SCAN and r²SCAN). Each charge's start came from a search of many sites, shapes and spins in r²SCAN and HSE06. HSE06 relaxed those starts. To find two states that a downhill path joins, one charge's structure is then given the other charge and relaxed. Each method relaxed both states at those spins, and followed each along the line through the minima, with closed shells kept unpolarised. Lower electronic states were searched for at both minima's structures, and not at the other points. The points take a looser SCF tolerance than the default, which moved a test's energy by under 0.2 meV. Where the carrier leaves its orbital on the defect, the difference of the two curves is extended as a straight line. Levels have Kumagai and Oba's correction (Phys. Rev. B 89, 195205), and count from that method's own band edges. The ions beyond the cell are added, as a second vibration that a point charge displaces, to the relaxation energies, Huang–Rhys factors, light, barriers and cross-sections. Cross-sections follow Alkauskas, Yan and Van de Walle (Phys. Rev. B 90, 075202), on each method's anharmonic curves. All take HSE06's electron–phonon coupling with the bands within 26 meV of the edge, uncorrected for the cell's charge, and a point charge's Sommerfeld factor at HSE06's harmonic mean mass. That analysis is by our own code. There is no spin–orbit coupling, dispersion term, vibrational entropy or narrowing of the gap by vibrations.", "lab_check": {"result": "This kind missed most of the marks that were set before it was compared with measurements. Only its levels passed. The figures are HSE06's, mostly for Si, Ge and GaN, and no gate oxide or silicon nitride was checked.", "levels": "Passed in HSE06 and DD-r²SCAN, and missed in the other two. 55 of 57 were found, and missed by 0.13 eV on average (10% of the gap), and by up to 0.67. DD-r²SCAN's missed by 0.13, HISS's by 0.18 and r²SCAN's by 0.28. Differences within a host missed by 0.14 eV, which is 90% of their mean size, though those over 0.2 eV had the right sign in 93% of pairs. The only three in oxides (Ga₂O₃ and ZnO) were all about 0.4 eV too shallow (34 to 71% of their depth). HSE06's gaps of GaN and AlN are 8% too narrow, and the other hybrids' 5 to 16% too wide. Oxides' gaps may be further off.", "relaxation_energies": "Missed. 20 were too large by 0.17 eV on average (53% of the measured mean), as an offset and not a factor, and the other hybrids' were larger still. In GaN about 0.07 eV of that comes from how the measured ones are defined. Changes within a host were good to 28%, and those over 0.1 eV had the right sign in 96% of pairs. Ten phonon energies were 37% too low, largely as they leave out the ions beyond the cell.", "light": "Missed. All 16 energies were too low, by 0.45 eV on average (17%; DD-r²SCAN's missed by 12% and HISS's by 11%) and by up to 1.3 in ZnO, though changes over 0.2 eV within a host all had the right sign. Ten widths in GaN were within 11% on average, but their order was unreliable.", "cross_sections": "Missed badly. 30 of 44 got a value. The 16 that release under three times their relaxation energy were off by a median factor of 10, and by up to 10⁵. The other 14 were off by a median factor of about 6,000, and by up to 10¹⁰ or more, nearly all too low, as were all 7 at attractive centres.", "barriers": "Missed. The cross-sections' own had a value for only 11, which missed by 0.02 eV on average, or as much as their size. Of the 16 classical barriers on the curves, 8 were under 0.1 eV, and the rest were 0.12 to 2.3 eV. So a high barrier or a small cross-section here doesn't show that the real capture is slow."}, "known_error": "A random sample, of 69 levels of 25 defects, was repeated in HSE06 in a cell about twice as large, at one k-point. In gaps over 2 eV the levels moved by 0.3% of the gap on average, the relaxation energies by 1.5% of their mean and the barriers by 5% of theirs. In narrower gaps those were 1.3%, 7% and 27%, the last mostly in a few cases. Cross-sections typically moved under twofold, but at worst by over 10⁵ (in Ge). By the later, fuller set of those repeats, about one in nine distances between the minima, and one in seven Huang–Rhys factors, moved by 10% or more. Searching 26 crossings in all coordinates changed their barriers by about 20% of their mean, and lowered 5 by over 0.1 eV. In a small cell, VASP's HSE06 repeated 172 sums of the two relaxation energies to 0.3% of their mean in the wider gaps, and to 0.5% in the narrower. In one more it ended in another electronic state, and was 55% higher. A barrier that rests on an extended curve is rough. Searching 47 defects again, with three times the random moves, found a state that was over 0.1 eV lower at 5 of their 154 stable charges (3%), all in oxides.", "definitions": "Q is the mass-weighted distance along the straight line from the higher charge's minimum (x = 0) to the lower's (x = 1). A charge's relaxation energy is its energy at the other's structure above its own minimum. Its phonon energy is from the cell's curvature along Q about that minimum, and its Huang–Rhys factor counts the phonons in its relaxation. A barrier on the curves is the least classical energy at which the two states meet, with the carrier at its band's edge. Tunnelling or a crossing off the line can make a real activation energy far lower, and a repulsive centre's field adds to it. Marcus's is (released − λ)²/4λ, for the mean relaxation energy λ, where the two are within twofold. A capture is inverted if it releases more than the final charge's relaxation energy. Light's energies are vertical ones, between the level and that band's edge. They're given where they lie in the gap and both charges keep the carrier on the defect, and don't show that it glows. A width is at half height, for a Gaussian. It takes one vibration along the line for all those in the cell, and so is narrower than they would give wherever soft and stiff ones both take part. A cross-section is for direct capture by many phonons alone, into one final structure, and is the coefficient over √(3kT/m), with the density-of-states mass. It leaves out capture through excited or hydrogen-like states, other vibrations, Auger capture and light, so a real one can be far larger. The carrier is taken to be in its band, though many oxides trap holes by themselves. A host's atom between the sites, with an empty site beside it, has sometimes just swung aside by about 1 Å, with its bonds whole. A small v is a vacancy.", "notes_with_values_in_HSE06_unless_they_name_another_method": ["Some of these results are doubtful; see the notes after them."], "band_gap_eV": {"HSE06": 5.59, "DD-r²SCAN": 6.65, "HISS": 6.62, "r²SCAN": 4.91}, "level_above_valence_band_eV": {"HSE06": 2.82, "DD-r²SCAN": 3.23, "HISS": 3.26, "r²SCAN": 2.22}, "distance_between_the_minima_u½Å": {"HSE06": 1.53, "DD-r²SCAN": 1.47, "HISS": 1.42, "r²SCAN": 1.53}, "longest_move_of_an_atom_Å": {"HSE06": 0.26, "DD-r²SCAN": 0.24, "HISS": 0.23, "r²SCAN": 0.26}, "part_of_each_relaxation_energy_from_ions_beyond_the_cell_eV": 0.2, "states": [{"charge": 1, "net_spin_μB": 1, "structure_in_HSE06": "One C lies 0.56 Å from a 4-fold site of N, with 1 N at 1.23 Å and 2 Al at 1.96 Å. Of the host's other atoms, these have drawn apart: Al–N from 1.89 to 2.70 Å and Al–N from 1.89 to 2.67 Å.", "relaxation_energy_eV": {"HSE06": 1.12, "DD-r²SCAN": 1.16, "HISS": 1.18, "r²SCAN": 1.06}, "phonon_energy_meV": {"HSE06": 55, "DD-r²SCAN": 59, "HISS": 61, "r²SCAN": 54}, "Huang_Rhys_factor": {"HSE06": 19.0, "DD-r²SCAN": 18.0, "HISS": 18.0, "r²SCAN": 18.0}}, {"charge": 0, "net_spin_μB": 2, "structure_in_HSE06": "One C lies 0.57 Å from a 4-fold site of N, with 1 N at 1.30 Å and 3 Al at 1.91 to 2.27 Å. Of the host's other atoms, these have drawn apart: Al–N from 1.89 to 2.68 Å and Al–N from 1.89 to 2.65 Å.", "relaxation_energy_eV": {"HSE06": 1.03, "DD-r²SCAN": 1.07, "HISS": 1.09, "r²SCAN": 0.98}, "phonon_energy_meV": {"HSE06": 61, "DD-r²SCAN": 63, "HISS": 66, "r²SCAN": 59}, "Huang_Rhys_factor": {"HSE06": 15.0, "DD-r²SCAN": 15.0, "HISS": 15.0, "r²SCAN": 15.0}}], "electron_capture": {"reaction": "C_i(+1) + e⁻ → C_i(0)", "centre": "attractive", "energy_released_eV": {"HSE06": 2.78, "DD-r²SCAN": 3.41, "HISS": 3.36, "r²SCAN": 2.68}, "barrier_on_the_curves_eV": {"HSE06": 1.58, "DD-r²SCAN": "not found, as too few points count", "HISS": 2.21, "r²SCAN": 1.58}, "Marcus's_barrier_eV": {"HSE06": 0.68, "DD-r²SCAN": 1.19, "HISS": 1.09, "r²SCAN": 0.68}, "emitted_light_eV": {"HSE06": 1.75, "DD-r²SCAN": 2.35, "HISS": 2.27, "r²SCAN": 1.7}, "its_width_at_0_K_eV": {"HSE06": 0.56, "DD-r²SCAN": 0.59, "HISS": 0.61, "r²SCAN": 0.54}, "absorbed_light_that_frees_the_carrier_eV": {"HSE06": 3.9, "DD-r²SCAN": 4.57, "HISS": 4.54, "r²SCAN": 3.74}, "doubts_on_the_cross_section": "An attractive centre often captures much faster through its hydrogen-like states.", "direct_multiphonon_cross_section_at_300_K_cm²": {"HSE06": 5.3e-21, "HISS": 7.1e-24, "r²SCAN": 7.5e-21}, "its_range_among_the_hybrids_in_decades": 2.9, "in_HSE06": {"coupling_eV_per_u½Å": 0.061, "coupling_taken_at": "C_i(0)", "Sommerfeld_factor_at_300_K": 11.0, "coefficient_at_300_K_cm³_per_s": 1.1e-13, "cross_section_cm²": {"150 K": 4.9e-21, "450 K": 1.2e-20}, "its_activation_energy_near_300_K_eV": 0.03}}, "hole_capture": {"reaction": "C_i(0) + h⁺ → C_i(+1)", "centre": "neutral", "energy_released_eV": {"HSE06": 2.82, "DD-r²SCAN": 3.23, "HISS": 3.26, "r²SCAN": 2.22}, "barrier_rests_on_an_extended_curve_in": "HSE06, DD-r²SCAN and r²SCAN", "barrier_on_the_curves_eV": {"HSE06": 0.75, "DD-r²SCAN": 1.13, "HISS": 1.04, "r²SCAN": 0.39}, "Marcus's_barrier_eV": {"HSE06": 0.71, "DD-r²SCAN": 1.01, "HISS": 0.99, "r²SCAN": 0.35}, "emitted_light_eV": {"HSE06": 1.7, "DD-r²SCAN": 2.08, "HISS": 2.07, "r²SCAN": 1.16}, "its_width_at_0_K_eV": {"HSE06": 0.65, "DD-r²SCAN": 0.67, "HISS": 0.7, "r²SCAN": 0.62}, "absorbed_light_that_frees_the_carrier_eV": {"HSE06": 3.84, "DD-r²SCAN": 4.3, "HISS": 4.35, "r²SCAN": 3.2}, "doubts_on_the_cross_section": "With the coupling at C_i(0) instead, HSE06 gives 1.1e-22 cm².", "direct_multiphonon_cross_section_at_300_K_cm²": {"HSE06": 1.8e-21, "DD-r²SCAN": 2.2e-23, "HISS": 5.3e-23, "r²SCAN": 3.4e-19}, "its_range_among_the_hybrids_in_decades": 1.9, "in_HSE06": {"coupling_eV_per_u½Å": 0.0062, "coupling_taken_at": "C_i(+1)", "Sommerfeld_factor_at_300_K": 1.0, "coefficient_at_300_K_cm³_per_s": 1.7e-14, "cross_section_cm²": {"150 K": 1.1e-21, "450 K": 5.1e-21}, "its_activation_energy_near_300_K_eV": 0.05}}, "agreement_between_methods": {"the_level_lies": {"in the gap's upper half": "HSE06", "in the gap's lower half": "DD-r²SCAN, HISS and r²SCAN"}, "the_lower_barrier_on_the_curves_is": {"the hole's": "HSE06, HISS and r²SCAN"}, "the_electron's_capture_is": {"inverted": "HSE06, DD-r²SCAN, HISS and r²SCAN"}, "the_hole's_capture_is": {"inverted": "HSE06, DD-r²SCAN, HISS and r²SCAN"}, "range_of_λ_among_the_hybrids_as_percent_of_its_mean": 6}, "atoms_in_HSE06": {"orbital_that_takes_the_carrier": "By Löwdin's projections at x = 0.5 and one k-point, which can make like atoms differ, it has 53% on C1 (mostly p) and 18% on N1 (mostly p), and 1% on the half of the atoms that is furthest from the defect.", "bonds_and_near_distances_that_change_most_Å_from_+1_to_0": ["Al3–C1 2.556 → 2.272", "Al4–N1 1.906 → 1.806", "Al5–N3 1.890 → 1.961", "C1–N1 1.231 → 1.302", "Al3–N1 1.907 → 1.857", "Al1–C1 1.957 → 1.913"], "columns": "atom | place at x = 0, in Å from the defect's middle | move to x = 1, in Å | moments at x = 0 and 1, in μB | Bader charges likewise", "nearest_atoms": ["C1 | 0.00 0.00 0.00 | -0.16 -0.09 0.18 | 0.26 0.66 | -0.10 -0.78", "N1 | -0.82 -0.49 -0.77 | -0.02 -0.02 -0.07 | 0.40 0.59 | -1.73 -1.74", "Al1 | -0.35 1.88 0.43 | 0.00 -0.08 0.01 | 0.07 0.11 | 2.46 2.46", "Al2 | 1.44 -1.26 0.43 | -0.07 0.04 0.00 | 0.07 0.11 | 2.46 2.46", "Al3 | -2.19 -1.28 0.30 | 0.07 0.04 0.00 | 0.02 0.07 | 2.48 2.49", "Al4 | -0.48 -0.28 -2.63 | 0.00 0.00 0.04 | 0.03 0.07 | 2.49 2.49", "Al5 | -0.38 -0.23 2.77 | 0.00 0.00 -0.11 | 0.00 0.04 | 2.48 2.49", "N2 | -1.94 -1.13 2.14 | -0.05 -0.03 0.04 | 0.00 0.04 | -2.47 -2.48", "N3 | -0.40 -0.24 4.66 | 0.00 0.00 -0.04 | 0.00 0.00 | -2.48 -2.47"]}, "curves_in_HSE06": {"columns": "x | Q in u½Å | the cell's energy in eV above its own minimum, of C_i(+1) | of C_i(0). Brackets mark a point that the curve leaves out, as one charge's electrons are changing their state there or before it, and a dash one that wasn't obtained.", "points": ["-1.79 | -2.74 | 2.616 | (4.617)", "-1.32 | -2.03 | 1.410 | 3.303", "-0.86 | -1.32 | 0.595 | 2.284", "-0.40 | -0.61 | 0.131 | 1.450", "0.00 | 0.00 | 0.000 | 0.826", "0.25 | 0.38 | 0.054 | 0.496", "0.50 | 0.76 | 0.220 | 0.234", "0.75 | 1.15 | 0.508 | 0.062", "1.00 | 1.53 | 0.921 | 0.000", "1.38 | 2.11 | 1.799 | 0.160", "1.73 | 2.65 | (2.831) | 0.615", "2.09 | 3.19 | – | 1.412", "2.46 | 3.75 | – | 2.613"]}, "repeats": {"HSE06_in_72_sites_at_one_k_point": {"level_above_valence_band_eV": 2.75, "distance_u½Å": 1.63, "relaxation_energies_eV": [1.14, 1.03], "barriers_eV": {"electron": "not found, as the level stops moving", "hole": 0.67}, "sum_of_that_cell's_own_two_relaxation_energies_at_those_structures_eV": {"HSE06 in our DFT code": 1.653, "HSE06 in VASP 6.6.1, at 600 eV": 1.654, "the RPA on HSE06's orbitals, in our DFT code, for which one k-point is rough, above all in a narrow gap": 1.695}}, "HSE06_in_320_sites_at_one_k_point": {"level_above_valence_band_eV": 2.83, "distance_u½Å": 1.55, "relaxation_energies_eV": [1.1, 1.02], "barriers_eV": {"electron": 1.59, "hole": 0.82}, "cross_sections_at_300_K_cm²": {"electron": 3e-21, "hole": 9.8e-22}}}, "host_crystal": {"primitive_cell_Å": ["3.1071 0.0000 0.0000", "-1.5536 2.6908 0.0000", "0.0000 0.0000 4.9789"], "supercell_matrix": [[-4, 0, 0], [1, -2, 2], [2, 5, 0]], "nearest_image_Å": 12.4, "means_over_directions_in_r²SCAN": {"optical_permittivity": 4.24, "static_permittivity": 8.23, "mean_longitudinal_optical_phonon_meV": 113}, "masses_of_one_band_and_valley_in_HSE06": {"electron": {"density_of_states": 0.3, "harmonic_mean": 0.3}, "hole": {"density_of_states": 1.6, "harmonic_mean": 0.64}}}, "notes_on_the_results": {"notes_with_values_in_HSE06_unless_they_name_another_method": ["In the search for starts C_i(0) had another spin within 0.1 eV, so its spin is undecided."]}, "run_times": ["HSE06 relaxation and search for lower electronic states in our DFT code, 3 runs (161 atoms): 17 to 23 s each on one H200.", "HSE06 in our DFT code: both charges' relaxations, the points of both curves, and the searches for lower electronic states, 3 runs (73 to 321 atoms): 113 to 378 s each on one H200.", "HSE06 relaxation of the perfect supercell, and band edges in the primitive cell, in our DFT code, 3 runs (72 to 320 atoms): 11 to 24 s each on one H200.", "HSE06 electron–phonon couplings with the band edges in our DFT code, 2 runs (161 to 321 atoms): 121 to 282 s each on one H200.", "DD-r²SCAN in our DFT code: both charges' relaxations, the points of both curves, and the searches for lower electronic states (161 atoms): 196 s on one H200.", "DD-r²SCAN relaxation of the perfect supercell, and band edges in the primitive cell, in our DFT code (160 atoms): 17 s on one H200.", "HISS in our DFT code: both charges' relaxations, the points of both curves, and the searches for lower electronic states (161 atoms): 201 s on one H200.", "HISS relaxation of the perfect supercell, and band edges in the primitive cell, in our DFT code (160 atoms): 34 s on one H200.", "r²SCAN in our DFT code: both charges' relaxations, the points of both curves, and the searches for lower electronic states (161 atoms): 367 s on 32 vCPUs (AMD EPYC).", "r²SCAN relaxation of the perfect supercell, and band edges in the primitive cell, in our DFT code (160 atoms): 12 s on one H200.", "two points in the RPA on HSE06's orbitals in our DFT code, in the small cell, 2 runs (73 atoms): 121 to 131 s each on one H200."]}